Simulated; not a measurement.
{"formula": "C26H24CdF2N8O10", "space_group": "P-1", "property": "effective masses", "method": {"name": "r²SCAN+rVV10 without spin–orbit coupling or phonons, as the bare bands' conductivity masses, averaged over each edge's carriers at 300 K", "program": "The DFT code and BoltzTraP2 26.3.1"}, "notes": ["A carrier's mass is the harmonic mean over directions.", "The distance to the next band is the least at one k-point, among the states within 0.1 eV of the edge.", "A density-of-states mass gives the effective density of states at 300 K, and can lie under the conductivity mass where a band isn't parabolic.", "Values are capped at 50 mₑ. A heavier mass is only rough, and the interpolation's noise can make it far too light.", "Coordinates of k are in the reciprocal axes of the conventional cell.", "The remaining notes are on the crystal's structure and ground state.", "In a crystal of molecules, the gap in r²SCAN+rVV10 was typically 35 to 45% narrower than by G₀W₀ in our tests."], "structure": {"cell": {"a": 7.39, "b": 8.153, "c": 12.168, "alpha": 87.89, "beta": 89.06, "gamma": 67.35}, "sites": [["Cd", "1a", 0, 0, 0], ["C", "2i", 0.1043, 0.0439, 0.2488], ["C", "2i", 0.178, 0.2562, 0.5767], ["C", "2i", 0.1827, 0.7624, 0.2309], ["C", "2i", 0.2228, 0.4251, 0.7308], ["C", "2i", 0.2234, 0.5923, 0.193], ["C", "2i", 0.2205, 0.7875, 0.3409], ["C", "2i", 0.2909, 0.0993, 0.6394], ["C", "2i", 0.2992, 0.6459, 0.4162], ["C", "2i", 0.3029, 0.4511, 0.2678], ["C", "2i", 0.3073, 0.2059, 0.9869], ["C", "2i", 0.3399, 0.4777, 0.3771], ["C", "2i", 0.362, 0.1069, 0.7397], ["C", "2i", 0.4115, 0.266, 0.8933], ["O", "2i", 0.1091, 0.2581, 0.4842], ["O", "2i", 0.1485, 0.1935, 0.9647], ["O", "2i", 0.1906, 0.5707, 0.7686], ["O", "2i", 0.276, 0.7597, 0.9337], ["O", "2i", 0.3938, 0.1749, 0.0778], ["N", "2i", 0.1109, 0.9263, 0.1757], ["N", "2i", 0.1529, 0.4105, 0.6287], ["N", "2i", 0.1665, 0.9685, 0.349], ["N", "2i", 0.3313, 0.2664, 0.7844], ["H", "2i", 0.0542, 0.1855, 0.2328], ["H", "2i", 0.0662, 0.5284, 0.59], ["H", "2i", 0.1664, 0.0413, 0.4157], ["H", "2i", 0.1938, 0.5733, 0.1086], ["H", "2i", 0.2596, 0.6931, 0.8727], ["H", "2i", 0.3226, 0.6659, 0.5014], ["H", "2i", 0.3354, 0.3178, 0.2407], ["H", "2i", 0.399, 0.7796, 0.922], ["H", "2i", 0.4053, 0.399, 0.908], ["H", "2i", 0.3999, 0.363, 0.4324], ["H", "2i", 0.4478, -0.0101, 0.7891], ["H", "2i", 0.4354, 0.8245, 0.1066], ["F", "2i", 0.3234, 0.9425, 0.594]], "relaxed_in": "r²SCAN+rVV10", "starting_structure": "a measured one from the Crystallography Open Database"}, "values": {"electron_mass_mₑ": 37, "electron_masses_by_direction_mₑ": {"at 18° from [1−11]": 20, "at 18° from [111]": 47, "at 23° from [10−1]": "over 50"}, "electron_density_of_states_mass_mₑ": 11, "effective_density_of_conduction_states_at_300_K_per_cm3": 8.7e+20, "conduction_bottom_at": "zone-boundary point k = (0.5, 0.5, 0)", "distance_to_the_next_conduction_band_eV": 0.06, "hole_mass_mₑ": 6.2, "hole_masses_by_direction_mₑ": {"along [01−1]": 2.8, "at 12° from a": 8.1, "at 30° from [1−1−1]": "over 50"}, "hole_density_of_states_mass_mₑ": 7.7, "effective_density_of_valence_states_at_300_K_per_cm3": 5.4e+20, "valence_top_at": "zone-boundary point k = (0, 0, 0.5)", "distance_to_the_next_valence_band_eV": 0.01}, "ground_state": {"method": "r²SCAN+rVV10", "program": "dft", "energy_above_hull_meV_per_atom": 199, "magnetic_order": "none"}, "notes_on_the_results": {"notes": ["Electrons, whose edge lies at the zone-boundary point k = (0.5, 0.5, 0): 20.1 mₑ at 18° from [1−11], 47.0 at 18° from [111] and 93 at 23° from [10−1], with a harmonic mean of 36.7. Their density-of-states mass, with all bands and valleys, is 10.7 mₑ. At the edge's own wavevector, the next band lies 0.13 eV higher. Among the states within 0.1 eV of the edge, that vertical distance falls to about 0.06 eV.", "Holes, whose edge lies at the zone-boundary point k = (0, 0, 0.5): 2.83 mₑ along [01−1], 8.08 at 12° from a and 240 at 30° from [1−1−1], with a harmonic mean of 6.23. Their density-of-states mass, with all bands and valleys, is 7.74 mₑ. At the edge's own wavevector, the next band lies 0.13 eV lower. Among the states within 0.1 eV of the edge, that vertical distance falls to about 0.01 eV."], "on_the_method": {"known_error": "We have no test on crystals of molecules or on bands as narrow as its electrons' and holes', whose masses depend strongly on the functional, and whose real carriers often hop as small polarons."}}, "run_times": {"this_property": ["r²SCAN+rVV10 single point with band energies, 5 runs (71 atoms, 18 k-points): from 41 s (bands at 42 k-points) to 86 s (bands at 296 k-points) on 16 vCPUs, summing to 5.2 min.", "BoltzTraP2, band interpolation and Boltzmann transport (71 atoms, 9 bands, 386 irreducible k-points): 4 s on 4 vCPUs (AMD EPYC).", "Together these used 84 vCPU-minutes."]}}